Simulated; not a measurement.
{"formula": "La2Zn5Si3", "space_group": "P4mm", "property": "relaxed structure and formation energy", "method": {"name": "r²SCAN", "program": "dft", "known_error": "On alloys and other crystals with few anions or none in our tests, it missed measured formation enthalpies by 0.05 eV per atom and volumes by 1.5% on average. Its competing phases and elements may have used any of our builds. Put on one zero, their energies agreed within 0.13 meV per atom in nine of ten, but about one magnetic run in fifty ended in another state."}, "notes": ["A learned potential took the relaxation's first steps, and DFT finished it. No distortion of lower symmetry was looked for, except any that an order of spins or orbitals brings, so the crystal may be unstable against one.", "The hull is built from a list of measured and predicted phases of these elements, in the same method. Most of those were relaxed by a learned potential and then loosely by DFT, which in a few left the potential's cell as it was.", "The states at the Fermi level are averaged over about 0.1 eV.", "A label such as La1 counts that element's sites, in the structure's order.", "The formation energy is relative to double hcp La, hcp Zn and diamond Si.", "Our list of phases has no other structure of this formula, so none was compared."], "structure": {"cell": {"a": 4.251, "c": 10.308}, "sites": [["La", "1a", 0, 0, 0], ["La", "1b", 0.5, 0.5, 0.4977], ["Zn", "1a", 0, 0, 0.6203], ["Zn", "2c", 0.5, 0, 0.2487], ["Zn", "2c", 0.5, 0, 0.7504], ["Si", "1a", 0, 0, 0.3837], ["Si", "1b", 0.5, 0.5, 0.1163], ["Si", "1b", 0.5, 0.5, 0.8861]], "relaxed_in": "r²SCAN", "before_relaxation": {"source": "a guess, made by putting other elements into another crystal's structure, and relaxing or resizing it with learned potentials", "space_group": "P4mm", "cell": {"a": 4.221, "c": 10.327}, "sites": [["La", "1a", 0, 0, 0], ["La", "1b", 0.5, 0.5, 0.4978], ["Zn", "1a", 0, 0, 0.6195], ["Zn", "2c", 0.5, 0, 0.2494], ["Zn", "2c", 0.5, 0, 0.7487], ["Si", "1a", 0, 0, 0.3828], ["Si", "1b", 0.5, 0.5, 0.1173], ["Si", "1b", 0.5, 0.5, 0.8853]]}}, "values": {"formation_energy_eV_per_atom": -0.502, "energy_above_hull_meV_per_atom": 9, "cohesive_energy_eV_per_atom": 3.42, "band_gap_eV": 0.0, "states_at_fermi_level_per_eV_per_atom": 0.19, "unenhanced_sommerfeld_coefficient_mJ_per_K2_per_mol_of_atoms": 0.45, "density_g_per_cm3": 6.14, "volume_Å3_per_atom": 18.63, "magnetic_order": "none", "dimensions_of_bonding": 3, "is_polar": true, "nearest_neighbours_Å": {"Si–Si": 2.37, "Zn–Si": 2.44, "Zn–Zn": 2.51, "La–Si": 3.23}, "neighbours": {"La1": "8 Si (4 at 3.23 and 4 at 3.24 Å) and 8 Zn (4 at 3.33 and 4 at 3.34 Å)", "La2": "4 Si at 3.23 Å and 12 Zn (4 at 3.26, 4 at 3.33 and 4 at 3.36 Å)", "Zn1": "1 Si at 2.44 Å, 4 Zn at 2.51 Å and 4 La at 3.26 Å", "Zn2": "4 Si (2 at 2.53 and 2 at 2.54 Å), 4 Zn at 3.01 Å and 4 La at 3.33 Å", "Zn3": "6 Zn (2 at 2.51 and 4 at 3.01 Å), 2 Si at 2.54 Å and 4 La (2 at 3.34 and 2 at 3.36 Å) [distorted cuboctahedron]", "Si1": "5 Zn (1 at 2.44 and 4 at 2.54 Å) and 4 La at 3.23 Å", "Si2 and Si3": "1 Si at 2.37 Å, 4 Zn at 2.53 to 2.54 Å and 4 La at 3.23 to 3.24 Å"}, "lowest_mixture_of_other_formulas": [{"formula": "La2Zn6Si3", "space_group": "P-62m", "share_of_atoms": 0.864, "formation_energy_eV_per_atom": -0.476, "structure_is_by_analogy": true}, {"formula": "La3Zn2Si4", "space_group": "C2/m", "share_of_atoms": 0.129, "formation_energy_eV_per_atom": -0.773, "structure_is_from": "Alexandria"}, {"formula": "Si", "share_of_atoms": 0.007}], "energy_above_that_mixture_meV_per_atom": 9}, "notes_on_the_results": {"notes": ["The relaxed crystal is itself among the listed phases, one built by analogy with a form of Sr₂Zn₅Si₃.", "No lower state came from starting with parallel spins.", "Its electrons could fill whole bands, but these overlap the next by at least 0.76 eV."]}, "run_times": {"relaxation_and_ground_state": ["The learned potential PET-MAD, first guess at the structure, which DFT may not use (10 atoms): 13 s on 4 vCPUs (AMD EPYC).", "r²SCAN single point, 5 runs (10 atoms): from 9 s (192 k-points, light settings) to 21 s (486 k-points) on 4 vCPUs (AMD EPYC), summing to 79 s.", "r²SCAN relaxation (10 atoms, 196 k-points, 5 steps): 17 s on 4 vCPUs (AMD EPYC).", "r²SCAN single point with band energies (10 atoms, 256 k-points, bands at 126 k-points): 11 s on 16 vCPUs (AMD EPYC).", "Together these used 10 vCPU-minutes."]}}